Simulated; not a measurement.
{"formula": "AgMnInTe3", "space_group": "Cm", "property": "surface energy and band edges", "of": {"face": "(1 0 0)", "terminations": ["AgTe, with InTe at 2.31 Å beneath it as cut", "MnTe, with InTe at 2.27 Å beneath it as cut"]}, "method": {"name": "r²SCAN+rVV10 on a slab", "program": "dft"}, "notes": ["The cut breaks 3.5 Ag–Te (2.79 Å) and 3.5 Mn–Te (2.68 Å) bonds per nm², for the two new faces together.", "The slab's two sides differ, so its energy and stress are their means, and any pair of numbers is in the order of the terminations.", "The slab is bare and stoichiometric. A learned potential (PET-OMat) chose its cut.", "The values leave out spin–orbit coupling.", "The remaining notes are on the crystal's structure and ground state.", "Without a U, the gap in r²SCAN+rVV10 of a compound with moments on an open d shell can be several times too narrow.", "r²SCAN+rVV10 can choose the wrong magnetic order, or give one to a crystal that really has none."], "caution": "Some of these results are doubtful; see the notes after them.", "structure": {"cell": {"a": 14.939, "b": 4.511, "c": 6.404, "beta": 115.21}, "sites": [["Ag", "2a", 0, 0, 0], ["Mn", "2a", 0.3362, 0, 0.3369], ["In", "2a", 0.6657, 0, 0.6827], ["Te", "2a", 0.17, 0, 0.4168], ["Te", "2a", 0.4946, 0, 0.7472], ["Te", "2a", 0.8357, 0, 0.1008]], "relaxed_in": "r²SCAN+rVV10", "starting_structure": "a calculated one, made by putting other elements into a structure from the Materials Project or the Crystallography Open Database and relaxing it with the learned potential PET-OMat", "slab": {"atoms": 36, "thickness_A": 20.3, "surface_cell": {"a": 6.4, "b": 9.02, "gamma": 90.0}}}, "values": {"mean_surface_energy_J_per_m2": null, "ionisation_energy_eV": null, "electron_affinity_eV": null}, "ground_state": {"method": "r²SCAN+rVV10", "program": "dft", "energy_above_hull_meV_per_atom": 21, "magnetic_order": "antiferromagnetic"}, "notes_on_the_results": {"notes": ["As cut, the slab has an electric field inside, from a polar cut or from charge that passes between its sides, and it wasn't relaxed. Another termination of this face needn't have one. Such a field tilts a slab's levels, and makes its energy depend on its thickness. So its figures are unreliable, and none is given as a value."], "on_the_method": {"known_error": "None applies, since it gives no value."}}, "run_times": {"this_property": ["The learned potential PET-OMat, first guess at the structure, which DFT may not use (12 atoms): 10 s on 4 vCPUs (AMD EPYC).", "The learned potential PET-OMat, screening and relaxations of candidate slabs, 5 runs (at most 96 atoms): from 45 s (1 face) to 6.8 min (15 faces) on 16 vCPUs, summing to 12 min.", "r²SCAN+rVV10 relaxation in a fixed cell, 2 runs (4 k-points, spin-polarised, cell with vacuum): 2.3 min (60 atoms, 6 steps) and 8.9 min (96 atoms, 7 steps) on 16 vCPUs (AMD EPYC).", "r²SCAN+rVV10 single point, 30 runs (spin-polarised): from 15 s (12 atoms, 80 k-points) to 13 min (72 atoms, 36 k-points, cell with vacuum) on 16 vCPUs, summing to 87 min.", "r²SCAN+rVV10 single point with band energies, 3 runs (spin-polarised): from 10 s (12 atoms, 24 k-points, bands at 1 k-point) to 12 min (96 atoms, 10 k-points, bands at 11 k-points, cell with vacuum) on 16 vCPUs (AMD EPYC), summing to 13 min.", "HSE06 single point with band energies (12 atoms, 24 k-points, bands at 3 k-points, spin-polarised): 64 s on 16 vCPUs (AMD EPYC).", "PBEsol+U single point (12 atoms, 8 k-points, spin-polarised): 11 s on 4 vCPUs (AMD EPYC).", "HSE06 single point (12 atoms, 24 k-points, spin-polarised): 8.5 min on 16 vCPUs (AMD EPYC).", "HSE06 single point (60 atoms, 3 k-points, spin-polarised, cell with vacuum): 8.8 min on 16 vCPUs (AMD EPYC).", "Together these used 37 vCPU-hours.", "These runs were for 9 cuts of its faces together."]}}